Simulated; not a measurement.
{"formula": "Cs2Na2USe4", "space_group": "C2/m", "property": "relaxed structure and formation energy", "method": {"name": "r²SCAN+rVV10", "program": "dft", "known_error": "On compounds of Pa to Cm in our tests, with or without rVV10, it missed over 50 measured formation enthalpies by 0.07 to 0.08 eV per atom and 147 volumes by 2.2% on average. Its competing phases and elements may have used any of our builds. Put on one zero, their energies agreed within 0.13 meV per atom in nine of ten, but about one magnetic run in fifty ended in another state."}, "notes": ["A learned potential took the relaxation's first steps, and DFT finished it. No distortion of lower symmetry was looked for, except any that an order of spins or orbitals brings, so the crystal may be unstable against one.", "The values with spin–orbit coupling rest on a further run, with no atom moved and the spins started along c. All the others leave it out. With Pa to Cm we haven't tested the coupling's effect on the formation energy against measurement, and it can differ much between functionals and between programs.", "In our tests the cohesive energies of Th to Cm missed by up to 1 eV per atom.", "A label such as Se1 counts that element's sites, in the structure's order.", "The formation energy is relative to bcc Cs, bcc Na, α-U and trigonal Se.", "Our list of phases has no other structure of this formula, so none was compared.", "A partly filled 5f shell has several states in r²SCAN, and a calculation can end in one that is up to 0.1 eV per atom above the lowest, with another gap and another ranking of the magnetic orders.", "The moments on uranium are the spins alone, without the orbital moment, which opposes the spin and is usually as large or larger. The real moments on uranium, and their order, may be quite different, or they may vanish.", "Uranium has no stable isotope, so this crystal is radioactive.", "With spin–orbit coupling a gap in r²SCAN+rVV10 is usually too narrow, so it needn't be nearer the real one than the gap without.", "r²SCAN+rVV10 can choose the wrong magnetic order, or give one to a crystal that really has none."], "caution": "Some of these results are doubtful; see the notes after them.", "structure": {"cell": {"a": 16.472, "b": 4.463, "c": 8.289, "beta": 110.1}, "sites": [["Cs", "4i", 0.1352, 0, 0.5615], ["Na", "4i", 0.3206, 0, 0.0267], ["U", "2a", 0, 0, 0], ["Se", "4i", 0.1828, 0, 0.1695], ["Se", "4i", 0.4933, 0, 0.2248]], "relaxed_in": "r²SCAN+rVV10", "before_relaxation": {"source": "a calculated one from the Alexandria database", "space_group": "C2/m", "cell": {"a": 16.702, "b": 4.507, "c": 8.472, "beta": 110.32}, "sites": [["Cs", "4i", 0.1362, 0, 0.5575], ["Na", "4i", 0.3211, 0, 0.0261], ["U", "2a", 0, 0, 0], ["Se", "4i", 0.1821, 0, 0.1688], ["Se", "4i", 0.4948, 0, 0.2192]]}}, "values": {"formation_energy_eV_per_atom": -1.458, "energy_above_hull_meV_per_atom": 34, "cohesive_energy_eV_per_atom": 3.75, "band_gap_eV": 0.97, "gap_is_direct": false, "least_direct_gap_eV": 0.98, "density_g_per_cm3": 5.02, "volume_Å3_per_atom": 31.79, "magnetic_order": "antiferromagnetic", "kind_of_order_is_decided_in_this_method": true, "net_moment_μB_per_formula_unit": 0.0, "formation_energy_with_spin_orbit_eV_per_atom": -1.459, "band_gap_with_spin_orbit_eV": 0.8, "dimensions_of_bonding": 3, "is_polar": false, "nearest_neighbours_Å": {"Na–Se": 2.75, "U–Se": 2.85, "Cs–Se": 3.59}, "neighbours": {"Cs": "7 Se at 3.59 to 3.90 Å", "Na": "4 Se (3 at 2.75 and 1 at 2.90 Å) [NaSe₄ tetrahedron, angles 99 to 123°]", "U": "6 Se (2 at 2.85 and 4 at 2.93 Å) [USe₆ octahedron, angles 81 to 99°]", "Se1": "3 Na (2 at 2.75 and 1 at 2.90 Å), 1 U at 2.85 Å and 3 Cs (1 at 3.59 and 2 at 3.79 Å)", "Se2": "1 Na at 2.75 Å, 2 U at 2.93 Å and 4 Cs (2 at 3.71 and 2 at 3.90 Å)"}, "shortest_distances_of_other_pairs_Å": {"Na–Na": 3.14, "Na–U": 3.77, "Cs–Na": 3.93}, "lowest_mixture_of_other_formulas": [{"formula": "Cs3NaU2Se6", "space_group": "C2/m", "share_of_atoms": 0.444, "formation_energy_eV_per_atom": -1.587, "structure_is_from": "Alexandria"}, {"formula": "CsNaSe", "space_group": "P4/nmm", "share_of_atoms": 0.333, "formation_energy_eV_per_atom": -1.339, "structure_is_from": "the Materials Project"}, {"formula": "Na2USe3", "space_group": "C2/m", "share_of_atoms": 0.222, "formation_energy_eV_per_atom": -1.532, "structure_is_by_analogy": true}], "energy_above_that_mixture_meV_per_atom": 34}, "notes_on_the_results": {"notes": ["The hull is built from a list of measured and predicted phases of these elements, in the same method. Most of those were relaxed by a learned potential and then loosely by DFT, which in a few left the potential's cell as it was. Where a further search of such a phase's structure and magnetic order ended lower and lowers the hull, that result counts.", "Through its 4 Se, Na shares edges with 2 Na and 2 U, and corners with 2 Na (Na–Se–Na 108°) and 1 U. Through its 6 Se, U shares edges with 4 Na and 2 U, and corners with 2 Na. That count leaves out Cs.", "Its gap is called direct or indirect in the zone of the magnetic cell, which is 4 times as large as the crystal's primitive cell and folds its bands. r²SCAN puts the filled 5f levels of uranium too high and the empty ones too low, so the real gap may be much wider than r²SCAN's.", "Its band edges weren't searched for again with spin–orbit coupling, so its gap with that may be too wide."]}, "run_times": {"relaxation_and_ground_state": ["The learned potential PET-OMat, first guess at the structure, which DFT may not use (9 atoms): 9 s on 4 vCPUs (Intel Xeon).", "r²SCAN+rVV10 single point, 5 runs (9 atoms): from 21 s (48 k-points, light settings) to 39 s (60 k-points, spin-polarised, light settings) on 4 vCPUs (Intel Xeon), summing to 2.5 min.", "r²SCAN+rVV10 single point, 18 runs (spin-polarised): from 10 s (9 atoms, 72 k-points, light settings) to 7.2 min (36 atoms, 60 k-points) on 16 vCPUs (Intel Xeon), summing to 22 min.", "r²SCAN+rVV10 relaxation (9 atoms, 80 k-points, spin-polarised, 6 steps): 3.5 min on 16 vCPUs (Intel Xeon).", "r²SCAN+rVV10 single point with band energies, 3 runs (36 atoms, spin-polarised): from 41 s (12 k-points, bands at 13 k-points) to 5.9 min (60 k-points, bands at 82 k-points) on 16 vCPUs, summing to 11 min.", "r²SCAN+rVV10+SOC single point with band energies (36 atoms, 12 k-points, bands at 13 k-points): 7.2 min on 16 vCPUs (Intel Xeon).", "Together these used 12 vCPU-hours."]}}